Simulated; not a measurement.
{"series": "The hops that limit the travel of guests with a vacancy of Zn in zinc-blende ZnSe, at the charge -2", "what_changes": "the guest", "about": "These values are gathered from the members' own records, and the series may have further members that aren't given here. A pair of members is compared in the methods that have both. The methods disagree on it if two put it in opposite orders, each by more than any stated margin, and it's otherwise too close to tell if one is within that margin. Signs are counted likewise. A percentage is null where the mean size is within the margin. Agreement between methods doesn't show that they're right.", "quantities": [{"quantity": "the migration volume, in Å³", "methods_and_checks": ["Plane-wave PAW DFT, from supercells' stresses, with each method on its own lattice. This kind missed its check against measurements. The main methods missed five measured migration volumes, all small, by 93% of their mean size on average. Only one was in a host with a gap, germanium, where r²SCAN has the right sign but over twice the size. No saddle's anisotropy was checked. A migration volume can depend on the supercell's size, mostly in oxides and Ge. In r²SCAN a larger supercell changed 13 of 77 migration volumes by over 10% and 0.5 Å³, with a median of 19% among those. Ten of them were among the 32 in oxides, and two among the five in Ge."], "members": [{"member": "Be on a site of Zn paired with a vacancy of Zn", "note": "The atom that moves most is Be.", "r²SCAN": 6.2, "HSE06": 6.7, "PBEsol": 5.3}, {"member": "Cd on a site of Zn paired with a vacancy of Zn", "note": "The atom that moves most is Zn."}, {"member": "Cu on a site of Zn paired with a vacancy of Zn", "note": "The atom that moves most is Zn.", "r²SCAN": -5.3, "HSE06": -4.4, "PBEsol": -5.9}, {"member": "Mg on a site of Zn paired with a vacancy of Zn", "note": "The atom that moves most is Zn.", "r²SCAN": -3.1, "HSE06": -3.3, "PBEsol": -3.3}, {"member": "Ni on a site of Zn paired with a vacancy of Zn", "note": "The atom that moves most is Zn.", "r²SCAN": -1.4, "HSE06": -0.8, "PBEsol": -2.3}]}]}